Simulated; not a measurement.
{"formula": "MgPd2F8", "space_group": "C2/m", "property": "a calculation that gave no result", "of": {"calculation": "magnetocrystalline anisotropy", "settings": {"functional": "r2SCAN", "self-consistent": false}}, "method": {"name": "magnetocrystalline anisotropy, for the crystal as relaxed in r²SCAN", "program": "dft"}, "notes": ["The remaining notes are on the crystal's structure and ground state.", "r²SCAN can choose the wrong magnetic order, or give one to a crystal that really has none."], "caution": "The crystal's structure or ground state is in some doubt; see the notes after the results.", "structure": {"cell": {"a": 9.028, "b": 6.631, "c": 4.541, "beta": 94.04}, "sites": [["Mg", "2a", 0, 0, 0], ["Pd", "4i", 0.3753, 0, 0.7499], ["F", "4i", 0.1622, 0, 0.7381], ["F", "4i", 0.404, 0, 0.2487], ["F", "8j", 0.1187, 0.2086, 0.2379]], "relaxed_in": "r²SCAN", "starting_structure": "a calculated one from the Alexandria database"}, "ground_state": {"method": "r²SCAN", "program": "dft", "energy_above_hull_meV_per_atom": 79, "magnetic_order": "antiferromagnetic", "kind_of_order_is_decided_in_this_method": false}, "notes_on_the_results": {"notes": ["The anisotropy is not settled, since second variation couldn't be solved, and self-consistent runs alone aren't made for an order of so low a symmetry. The finest k-mesh has 36 points, with a smearing of 0.05 eV.", "The remaining notes are on the crystal's structure and ground state.", "The magnetic order is undecided, since a start with parallel spins from this structure ends lower.", "Relaxed from the crystal's structure, a start with parallel spins ends as low or lower, so the magnetic order is in doubt.", "Without a U, the gap in r²SCAN of a compound with moments on an open d shell can be several times too narrow."]}, "run_times": {"this_calculation": ["r²SCAN single point with force-theorem magnetic anisotropy, stopped by an error (22 atoms, 36 k-points, spin-polarised): 41 s on 16 vCPUs (Intel Xeon).", "r²SCAN single point (22 atoms, 36 k-points, spin-polarised): 19 s on 16 vCPUs (AMD EPYC).", "pymatgen, Ewald sums of magnetic dipoles: 2 s on 4 vCPUs (AMD EPYC).", "Together these used 16 vCPU-minutes."]}}